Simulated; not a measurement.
{"formula": "SrCdP4O12", "space_group": "P2_1/c", "property": "spin–orbit splittings at the band edges", "method": {"name": "r²SCAN with spin–orbit coupling", "program": "dft", "known_error": "In our tests on 11 semiconductors with no atom heavier than tellurium, r²SCAN's split-off energies were typically 5% under the measured ones (in Carrier and Wei, arXiv:cond-mat/0403409), while its gaps are usually too narrow, and its spin splittings have had only one test against measurement (Sakano et al., arXiv:1205.3005)."}, "notes": ["The bands, and so the gap, were made self-consistent with spin–orbit coupling, with no atom moved.", "The crystal has an inversion, which with time reversal keeps every level twofold, so no band's spins are split.", "Coordinates of k are in the reciprocal axes of the conventional cell.", "The remaining notes are on the crystal's structure and ground state.", "The gap in r²SCAN is typically 20 to 30% too narrow, by our tests."], "values": {"r²SCAN_gap_without_the_coupling_eV": 5.41, "r²SCAN_gap_with_the_coupling_eV": 5.41, "valence_top_at": "near k = (0.21, 0.33, −0.29)", "conduction_bottom_at": "Γ", "valence_spin_splitting_meV": 0, "valence_spin_splitting_coefficient_α_eV_Å": 0, "conduction_spin_splitting_meV": 0, "conduction_spin_splitting_coefficient_α_eV_Å": 0}, "structure": {"cell": {"a": 7.095, "b": 9.073, "c": 16.327, "beta": 114.82}, "sites": [["Sr", "4e", 0.1504, 0.1065, 0.1341], ["Cd", "4e", 0.3459, 0.742, 0.8456], ["P", "4e", 0.0899, 0.099, 0.3201], ["P", "4e", 0.2752, 0.7444, 0.5447], ["P", "4e", 0.3051, 0.1577, 0.9384], ["P", "4e", 0.3099, 0.5106, 0.1758], ["O", "4e", 0.01, 0.7068, 0.2552], ["O", "4e", 0.0738, 0.503, 0.1613], ["O", "4e", 0.1425, 0.646, 0.5711], ["O", "4e", 0.1757, 0.0383, 0.8809], ["O", "4e", 0.1968, 0.1822, 0.4142], ["O", "4e", 0.2019, 0.7307, 0.9455], ["O", "4e", 0.2412, 0.5012, 0.8062], ["O", "4e", 0.2975, 0.5952, 0.0881], ["O", "4e", 0.3637, 0.1453, 0.6663], ["O", "4e", 0.381, 0.1453, 0.0388], ["O", "4e", 0.4372, 0.5939, 0.2598], ["O", "4e", 0.4941, 0.1828, 0.9101]], "relaxed_in": "r²SCAN", "starting_structure": "a calculated one from the Materials Project"}, "ground_state": {"method": "r²SCAN", "program": "dft", "energy_above_hull_meV_per_atom": 0, "magnetic_order": "none"}, "notes_on_the_results": {"notes": ["Without the coupling, neither edge is a threefold level that lies clear of the other bands, so no split-off energy is given."]}, "run_times": {"this_property": ["r²SCAN+SOC single point with band energies (72 atoms, 12 k-points, with a search for the band edges over many further k-points): 72 s on 16 vCPUs (AMD EPYC)."]}}